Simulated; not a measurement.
{"formula": "Sr2RuO5", "space_group": "Pnma", "property": "a calculation that gave no result", "of": {"calculation": "a search for hops in a learned potential", "settings": {"ion": "Sr", "by": "interstitial"}}, "method": {"name": "a search for hops in a learned potential, for the crystal as relaxed in r²SCAN", "program": "UPET 0.3.1, and the DFT code"}, "notes": ["The remaining notes are on the crystal's structure and ground state.", "r²SCAN can choose the wrong magnetic order, or give one to a crystal that really has none."], "caution": "The crystal's structure or ground state is in some doubt; see the notes after the results.", "structure": {"cell": {"a": 7.058, "b": 5.542, "c": 10.857}, "sites": [["Sr", "4c", 0.0351, 0.25, 0.2062], ["Sr", "4c", 0.3136, 0.25, 0.9167], ["Ru", "4c", 0.3091, 0.25, 0.5638], ["O", "4a", 0, 0, 0], ["O", "4c", 0.2266, 0.25, 0.3971], ["O", "4c", 0.4657, 0.25, 0.6987], ["O", "8d", 0.1504, 0.0056, 0.6144]], "relaxed_in": "r²SCAN", "starting_structure": "a calculated one from the Alexandria database"}, "ground_state": {"method": "r²SCAN", "program": "dft", "energy_above_hull_meV_per_atom": 14, "magnetic_order": "antiferromagnetic"}, "notes_on_the_results": {"notes": ["No barrier is given for interstitial Sr, since the search in the learned potential failed to reach the saddle of a hop that may decide the barrier. So DFT had no sound path to calculate. The search ran in the learned potential PET-OMat, in a supercell of 128 atoms that repeats every 12.9 Å, with the crystal's lattice held. The interstitial and its saddles were then relaxed again in a cell of 256 atoms (14.1 Å), whose energies are given. The potential has no notion of charge. In PET-OMat the perfect supercell is slightly unstable: relaxed from small random shifts, its atoms end up to 0.28 Å from their sites, and its energy falls by 1.3 meV per atom, or 0.16 eV in all. The hops are those of the distorted supercell, with one of each kind standing for the rest. The interstitial is at (0.13, 0.25, 0.81), with 7 O at 2.29 to 2.67 Å, 1 more O at 2.75 Å, 2 Ru at 2.97 to 3.02 Å and 2 Sr at 2.78 to 3.24 Å (1 atom of O has moved 1.1 Å). Energies are counted from the interstitial's lowest form. The lowest hops are one in which 2 atoms move together, by 3.04 and 3.00 Å, with its saddle at 1.15 eV; one in which 2 atoms move together, by 3.80 and 3.04 Å, at 1.51 eV; one in which 2 atoms move together, by 3.83 and 3.80 Å, at 1.76 eV in the smaller cell; one of 5.54 Å along b, at 1.88 eV; one in which 2 atoms move together, by 3.37 and 1.69 Å, at 2.01 eV. A saddle that is given only for the smaller cell couldn't be followed into the larger. Of 21 candidate hops, 8 were followed to a saddle. As the potential relaxes them, without DFT, the hops that it followed to a saddle cross the crystal along b at 1.15 eV, which is at best an upper limit. That figure doesn't count as a value. Halfway along, and roughly relaxed by the potential in the smaller cell, one hop whose saddle wasn't reached lies at 0.16 eV. The search broke down there, so that is no result. Every barrier, place, length and energy here, but the perfect crystal's, comes from structures that the learned potential relaxed and DFT didn't. Fixed settings of the search for hops, unless a run says otherwise: BFGS relaxes the defect's forms to 0.015 eV/Å or for 150 steps, whichever comes first. Each hop is first relaxed halfway along, in up to 5 of the roomiest ways past the atoms in between. Only hops that may bear on a barrier, and a few more, get a band, by one of those ways. Another way gets one only if its middle lies below that band's top, so a lower way can be missed. A band starts with 5 to 9 images between its ends, and has springs of 1 eV/Å² and the improved tangent. FIRE moves it to 0.3 eV/Å or for 25 steps, and then, with its top image climbing and looser limits for the others, to 0.04 eV/Å or for 80 steps. A band that passes a resting place is split there. A top image that hasn't settled is then moved on its own, by BFGS. A hop is given up if its ends relax to other places, if over 0.12 eV/Å is left on its top image, or if an atom jumps over 2.2 Å between images. In a larger cell BFGS relaxes each form and saddle to 0.01 eV/Å or for 110 steps, with a saddle kept from moving along its unstable mode, or along its band if none is found. It counts as lost there if its fastest atom's distance to one of its 4 nearest neighbours changes by over 0.3 Å. Any band still running 120 minutes into the search is stopped, and so is any relaxation at 180 minutes. Fixed settings of the denser bands in PET-OMat: up to 12 hops that still have no saddle, and may decide the easiest path or the barrier that was asked for, get such bands from two starts, and keep the lower. Those have 7 to 35 images between their ends, whatever number the run has set, and springs of 5 eV/Å². FIRE moves them whole for up to 250 steps, and only then do their top images climb, by BFGS. They are given up 220 minutes into the search, and in this potential the search's other two limits on time are 180 minutes longer than usual. Within one search, any second potential only recalculates the energies, with no atom moved, and its figures aren't given here.", "The remaining notes are on the crystal's structure and ground state.", "In its magnetic order, a distortion shifts atoms by up to 0.01 Å, which is averaged out in the structure that is given.", "Without a U, the gap in r²SCAN of a compound with moments on an open d shell can be several times too narrow.", "The ground state leaves out spin–orbit coupling, which is strong on Ru, and can change or remove the moments, and with them the order and any gap."]}, "run_times": {"this_calculation": ["The learned potential PET-OMat, relaxations and nudged elastic bands for an interstitial's hops, then single points of the smaller cell in MACE-MPA-0 (129 atoms, at least 8 paths, minima and saddles relaxed again with 257 atoms): 2.7 h on 16 vCPUs (AMD EPYC)."]}}